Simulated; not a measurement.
{"formula": "FrAmBr6", "space_group": "R-3m", "property": "magnetic ground state among collinear orders", "method": {"name": "r²SCAN+rVV10", "program": "dft", "known_error": "On compounds of Ce, Yb and the actinides in our tests, it told rightly whether a magnet has a net moment or is an antiferromagnet in 29 of 41, and gave moments to 30 of 43 that have no magnetic order."}, "notes": ["The moments are spins alone, and a site's is that within a sphere whose radius is about 0.4 of its atom's shortest bond.", "The values with spin–orbit coupling rest on a further run, with no atom moved and the spins started along c. All the others leave it out.", "Nearly all the compounds of Am and Fr from which the hull is built are copies of like elements' compounds, so a missing competing phase is likelier than usual.", "A partly filled 5f shell has several states in r²SCAN, and a calculation can end in one that is up to 0.1 eV per atom above the lowest, with another gap and another ranking of the magnetic orders. In our tests against measurement, r²SCAN bound trivalent americium too weakly, by about 0.8 eV for each Am atom, and tetravalent by 0.4. So it can make americium divalent where it really isn't.", "The moments on americium are the spins alone, without the orbital moment. In trivalent americium, the usual kind, the orbital moment cancels the spin, so americium may really have no moment.", "The fillings of the 5f orbitals in these states weren't compared, so some of the difference between them may not be a coupling of the spins.", "r²SCAN puts the filled 5f levels of americium too high and the empty ones too low, so the real gap may be much wider than r²SCAN's, as it was by 1.5 to 2 eV in our tests of three dioxides.", "The ground state's two gaps alone don't show whether spin–orbit coupling has inverted the bands."], "caution": "Some of these results are doubtful; see the notes after them.", "values": {"magnetic_order": "antiferromagnetic", "kind_of_order_is_decided_in_this_method": true, "net_moment_μB_per_formula_unit": 0.0, "site_moments_μB": {"Am": [5.17, -5.17], "Br": [0.16, -0.16]}, "with_spin_orbit": {"sizes_of_spin_moments_μB": {"Am": 4.89, "Br": 0.14}}, "without_it_on_the_same_k_points": {"sizes_of_spin_moments_μB": {"Am": 5.17, "Br": 0.16}}, "list_of_orders": [{"order": "the ground state's order (spins opposed in 2/3 of the Am–Am pairs at 6.79 Å)", "energy_meV_per_magnetic_atom": -26}, {"order": "spins opposed in 1/3 of the Am–Am pairs at 6.79 Å", "energy_meV_per_magnetic_atom": -17.1}, {"order": "spins opposed in all of the Am–Am pairs at 6.79 Å", "energy_meV_per_magnetic_atom": -7.0}, {"order": "parallel spins", "energy_meV_per_magnetic_atom": 0}]}, "structure": {"cell": {"a": 10.439, "c": 9.413}, "sites": [["Fr", "3a", 0, 0, 0], ["Am", "3b", 0, 0, 0.5], ["Br", "18h", 0.1215, 0.8785, 0.6664]], "relaxed_in": "r²SCAN+rVV10", "starting_structure": "a guess, made by putting other elements into another crystal's structure, with its cell estimated from like compounds, by learned potentials and a fit to DFT's volumes"}, "ground_state": {"method": "r²SCAN+rVV10", "program": "dft", "energy_above_hull_meV_per_atom": 134}, "notes_on_the_results": {"notes": ["By their coarse meshes of k-points, the list's energies can be several meV off.", "Spins are opposed in 2/3 of the Am–Am pairs at 6.79 Å and in 2/3 at 8.70 Å. The spins form alternating (110) layers, 5.2 Å apart. With its spins parallel, the net moment is 4.00 μB per formula unit, which counts the spin outside the spheres too.", "This is the lowest state found from six collinear starts. The list's distances and energies, per Am, are from rougher runs with fewer k-points, on the structure relaxed from parallel spins. With the two compared states relaxed and with the full k-points, this state lies 26 meV per Am below parallel spins.", "In its magnetic order, a distortion strains the crystal by up to 0.8% and shifts atoms by up to 0.04 Å, which is averaged out in the structure that is given."]}}